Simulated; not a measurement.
{"formula": "MgSnSb2", "space_group": "I-42d", "property": "point defect", "of": {"defect": "Al on Sn's site"}, "method": {"name": "r²SCAN+rVV10 supercell at one k-point, searched from several starting structures in PBEsol, corrected for its size, and set against HSE06's band edges", "program": "VASP 6.6.1, with our DFT code for the band edges and the permittivity, and pydefect 0.10.1 for the correction", "known_error": "Twenty-four acceptors' levels were 0.26 eV from measured ones on average, and mostly too deep; formation energies were 0.5 eV off for Schottky and Frenkel pairs, nearly all in halides, and a like calculation of neutral oxygen vacancies was 0.8 eV off."}, "notes": ["Charges from +1 to −1 were calculated, in a supercell of 48 atoms whose images lie 12.2 Å apart. There, at one mean-value k-point, away from Γ, VASP relaxed eight defect structures with PBEsol, and then, with r²SCAN+rVV10, the best at each charge that the defect held. A relaxation stops, often at its first step in the second functional, once it is predicted to gain under 4 meV more in the first or 8 meV in the second, and that gain is counted. One that runs out of steps may have up to 50 meV left. The size correction (after Kumagai and Oba) uses a static permittivity of 13.3 to 14.1 by axis.", "Only the nearest neighbours are listed, so longer bonds may be left out.", "The remaining notes are on the crystal's structure and ground state.", "Without spin–orbit coupling, a narrow gap in r²SCAN+rVV10 of a compound of Sb, Te, Hg or Tl can be too wide as well as too narrow.", "With spin–orbit coupling a gap in r²SCAN+rVV10 is usually too narrow, so it needn't be nearer the real one than the gap without."], "values": {"host_band_gap_eV": 1.02, "stable_charges": [0, -1], "transition_levels": [{"charges": "0/-1", "above_valence_band_eV": 0.02, "below_conduction_band_eV": 1.0, "kind": "shallow acceptor"}], "formation_energy_with_fermi_level_at_valence_band_top_eV": {"0": 0.72, "-1": 0.74}, "formation_energy_with_fermi_level_in_mid_gap_eV": 0.23, "growth_for_these_energies": {"favours_the_defect": "most", "chemical_potentials_from_elements_at_0_K_eV": {"Al": -0.47, "Sn": -0.03}, "in_equilibrium_with": ["the phases into which the crystal would decompose, in its place", "solid SnSb (structure by analogy)", "solid AlSb from the Materials Project"]}}, "structure": {"cell": {"a": 6.538, "c": 12.842}, "sites": [["Mg", "4a", 0, 0, 0], ["Sn", "4b", 0, 0, 0.5], ["Sb", "8d", 0.249, 0.25, 0.125]], "relaxed_in": "r²SCAN+rVV10", "starting_structure": "a calculated one, made by putting other elements into a structure from the Materials Project or the Crystallography Open Database and relaxing it with the learned potential PET-OMat"}, "ground_state": {"method": "r²SCAN+rVV10", "program": "our DFT code", "energy_above_hull_meV_per_atom": 22, "magnetic_order": "none"}, "notes_on_the_results": {"notes": ["Aligned by the mean electrostatic potential, HSE06's valence-band top lies 0.16 eV below r²SCAN+rVV10's, and its conduction-band bottom 0.08 eV above r²SCAN+rVV10's, whose gap is 0.78 eV with the supercell's settings. These values leave out spin–orbit coupling, which narrows the ground state's gap by 0.18 eV. Unless it is said below, a deep level stays put while those edges move, so its depth changes by that edge's shift.", "The level (0/−1) is shallow: no deeper state of its hole was found by a search that began in PBEsol, and a hydrogen-like model with a calculated band mass of 0.28 free-electron masses binds it by roughly 0.02 eV.", "At a charge of −1, it has 4 Sb at 2.67 Å, where Sn had 4 Sb at 2.82 Å.", "These energies put the crystal 22 meV per atom above its competing phases of other formulas, which is within the functional's error, so it is taken as level with them, which narrows the chemical potentials' range or fixes them.", "With the Fermi level less than 0.28 eV below the conduction-band bottom its energy is below zero, so it would form until it had pushed the Fermi level back."]}, "run_times": {"this_property": ["Our DFT code, r²SCAN single point, 2 runs (8 atoms): 6 s (32 k-points) and 10 s (147 k-points) on 4 vCPUs.", "Our DFT code, r²SCAN single point with band energies, 3 runs (8 atoms, 75 k-points): from 5 s (bands at 4 k-points) to 23 s (bands at 61 k-points) on 4 vCPUs, summing to 37 s.", "Our DFT code, HSE06 single point with band energies (8 atoms, 75 k-points, bands at 2 k-points): 45 s on 16 vCPUs (AMD EPYC).", "Our DFT code, r²SCAN DFPT Γ-point phonons, permittivity and Born charges with their ground state (8 atoms, 75 k-points, further k-points of its own for the field's response): 1.9 min on 4 vCPUs (AMD EPYC 9R45).", "pydefect, finite-size charge corrections, 7 runs: 2 to 3 s each on 4 vCPUs (Intel Xeon), summing to 16 s.", "Its runs, timed or not, include those on the perfect crystal, and any on an element, but not those behind its hull of competing phases."]}}